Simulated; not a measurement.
{"formula": "Na4TlRh3O8", "space_group": "R-3m", "property": "electric field gradients and quadrupole couplings", "method": {"name": "r²SCAN", "program": "dft", "known_error": "In our tests on 74 crystals, 83 quadrupole couplings of various elements lay typically 10% from the measured ones, and within 25% four times in five, though small ones can be far off."}, "notes": ["The gradients are for atoms at rest. Vzz is the tensor's principal value of largest size. A coupling is the size of eQVzz/h, for the isotope's tabulated quadrupole moment Q (Stone, IAEA, INDC(NDS)-0833, 2021). A site's number counts its element's sites in the structure's order.", "Spin–orbit coupling is left out, which can move the gradients at and beside Tl. In our tests it moved some heavy elements' by next to nothing, and Bi's in Bi₂Se₃ by over half.", "We haven't compared a gradient at Tl with measurement, so the known error doesn't cover it.", "The remaining notes are on the crystal's structure and ground state.", "In our tests on compounds of Rh, Ir, Pd, Pt or Au with oxygen or a halogen, the gap in r²SCAN was typically 30 to 50% narrower than HSE06's, which may itself be too wide."], "structure": {"cell": {"a": 6.369, "c": 15.605}, "sites": [["Na", "3a", 0, 0, 0], ["Na", "9e", 0.5, 0, 0], ["Tl", "3b", 0, 0, 0.5], ["Rh", "9d", 0.5, 0, 0.5], ["O", "6c", 0, 0, 0.2318], ["O", "18h", 0.1541, 0.8459, 0.097]], "relaxed_in": "r²SCAN", "starting_structure": "a calculated one from the Alexandria database"}, "values": {"sites": {"Na1": {"Vzz_1e21_V_per_m2": -0.99, "asymmetry": 0.0, "Vzz_axis": "along c", "isotope": "23Na", "quadrupole_coupling_size_MHz": 2.48, "highest_NQR_line_MHz": 1.24}, "Na2": {"Vzz_1e21_V_per_m2": 0.55, "asymmetry": 0.31, "Vzz_axis": "at 60° to its shortest bond (to O)", "isotope": "23Na", "quadrupole_coupling_size_MHz": 1.39, "highest_NQR_line_MHz": 0.704}, "Tl": {"Vzz_1e21_V_per_m2": 17.7, "asymmetry": 0.0}, "Rh": {"Vzz_1e21_V_per_m2": 4.93, "asymmetry": 0.28}, "O1": {"Vzz_1e21_V_per_m2": -4.87, "asymmetry": 0.0, "isotope": "17O", "quadrupole_coupling_size_MHz": 3.02, "highest_NQR_line_MHz": 0.905}, "O2": {"Vzz_1e21_V_per_m2": -4.8, "asymmetry": 0.78, "isotope": "17O", "quadrupole_coupling_size_MHz": 2.97, "highest_NQR_line_MHz": 0.815}}}, "ground_state": {"method": "r²SCAN", "program": "dft", "energy_above_hull_meV_per_atom": 25, "magnetic_order": "none"}, "run_times": {"this_property": ["r²SCAN single point with electric field gradients (16 atoms, 6×6×6 k-mesh): 18 s on 4 vCPUs (Intel Xeon)."]}}